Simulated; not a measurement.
{"material": "amorphous SiO₂/largely crystalline HfO₂ with an oxide layer of 75% Be and 25% Ga", "family": "dipole layers between amorphous silica and largely crystalline hafnia", "design": {"dopant": "Ga", "codopant": "Be", "share": 75}, "added_cations_1e14_per_cm2": {"Be": 5.44, "Ga": 1.81}, "method": "Learned potentials made this structure. NEP89 quenched the two films, and PET-MAD relaxed them, and then, with every mass set to 25 u, melted the middle of the stack at 5000 K, held it at 3200 K for 4.5 ps, cooled it to 1400 K in 9 ps and then to 100 K, and relaxed it. r²SCAN at 500 eV (PAW, Γ point, dipole correction) then relaxed it for up to 12 steps, towards 0.12 eV/Å. Atoms tagged 0 stayed where the potentials put them, and those tagged 2 moved as one body. The undoped stacks' and crystalline oxides' values were calculated beforehand in the DFT code, with the same PAW files. A threshold shift is the vacuum step of a blank, which is the same stack with a layer of HfO₂, less this stack's.", "check_against_measurements": "This method missed its check: for six elements, differences between mean shifts were 0.32 V off, where 0.25 was allowed and predicting no change gives 0.44. That supports a large change's direction, and not its size. The other quantities are unchecked. No measured shift was compared for Be. No measured shift was compared for Ga.", "limits": "There is no silicon channel, gate metal or fixed charge, and the layer was put at the interface by hand. The potentials have no explicit long-range electrostatics. PET-MAD's energies favour large dipoles more than r²SCAN's do, so it probably exaggerates differences between layers. The slab's free faces can set its gap. The melt's height is fixed by an assumed volume for each oxide, which the added thickness mostly repeats.", "note": "This is one small glass. Its step scatters from glass to glass by 0.6 to 1.2 V, depending on the layer, so only the mean of many is a prediction. A state's shares are as the DFT code divides it among the atoms, and another division would give other shares.", "zero_of_the_shifts": "The blank only adds HfO₂ to HfO₂, which should shift nothing, yet its vacuum step lies 0.26 ± 0.05 V from that of the stack with no layer, for an unknown cause. So the zero of these shifts is unsure by about that much, and those from the blank were mostly more negative than the measured ones.", "threshold_shift_of_all_cells_V": {"mean": 0.144, "standard_error": 0.078, "cells": 127, "mean_from_the_stack_with_no_layer": 0.412}, "r2SCAN": {"vacuum_step_hafnia_less_silica_eV": -1.464, "slab_gap_eV": 4.068, "highest_filled_state_shares": {"O": 0.93, "Si": 0.0, "Hf": 0.02, "Be": 0.01, "Ga": 0.03}, "lowest_empty_state_shares": {"O": 0.43, "Si": 0.0, "Hf": 0.56, "Be": 0.01, "Ga": 0.0}, "threshold_shift_V": -0.162, "largest_force_left_eV_per_angstrom": 0.067, "dopants": {"Be": {"effective_coordination_number": 3.31, "oxygen_bond_angstrom": 1.596, "share_of_its_oxygens_on_Si": 0.24, "share_of_its_oxygens_on_Hf": 0.76}, "Ga": {"effective_coordination_number": 3.86, "oxygen_bond_angstrom": 1.838, "share_of_its_oxygens_on_Si": 0.38, "share_of_its_oxygens_on_Hf": 0.62}}, "Si_O_Si_bridges": 44, "oxygens_on_one_Si": 8, "O_O_bonds": 0}, "structure_from_the_learned_potentials": {"cell_angstrom": [10.5, 10.5, 28.0], "elements": "O Si O O O O O O O O O O O Si Si Si O O Si Si O O O O Si Si O Si Si O Si O Si O O O O Si O Si Si O O O Si O O O O O Si O O O O O O O Si O Si O Si O O Si Si Si Si O O O O Hf O O O Hf O O O Hf O O Hf O O Hf Hf O O Hf O O O O Hf O O O O Hf Hf O Hf O Hf Hf O Hf O O O Hf O O Hf O O Hf O O O Hf Hf O Hf O O O O Hf Hf O O Hf O O O O O Hf O O Be O O Be O Be O O Be Ga Ga Be O Be O O O", "tags": "10011000111011110011001000001110011011000111110101101001111000011100110012112122211122112221111112212122222121121222112122112111221221122111222111111111111111111", "positions_angstrom": [[5.316, 7.643, 17.298], [8.002, 7.991, 6.031], [7.133, 3.147, 7.402], [7.911, 6.609, 9.486], [0.616, 4.876, 9.577], [8.863, 3.274, 5.494], [6.727, 7.056, 5.644], [1.797, 2.548, 8.481], [4.356, 10.468, 12.603], [6.982, 0.222, 12.545], [3.033, 4.625, 10.763], [3.029, 1.208, 6.567], [1.701, 6.876, 10.579], [5.701, 9.853, 12.015], [10.144, 4.166, 10.646], [2.311, 6.616, 13.838], [7.755, 9.486, 5.369], [6.931, 1.698, 5.145], [6.179, 5.256, 11.901], [2.306, 8.18, 11.275], [6.109, 5.636, 7.777], [7.339, 0.576, 7.505], [0.168, 2.619, 10.551], [2.779, 5.827, 8.383], [5.842, 5.8, 6.19], [6.678, 1.872, 8.272], [9.803, 2.257, 7.95], [6.895, 0.259, 5.947], [4.759, 9.073, 9.454], [10.211, 4.921, 12.056], [3.38, 4.332, 12.311], [10.271, 7.116, 8.162], [10.006, 3.238, 6.631], [9.529, 0.029, 11.791], [6.353, 3.68, 11.622], [5.298, 10.439, 5.949], [5.696, 5.84, 10.484], [7.614, 3.006, 10.898], [10.113, 4.796, 7.077], [2.876, 5.554, 6.783], [8.895, 7.682, 8.821], [7.115, 1.946, 9.804], [7.433, 5.92, 12.661], [5.714, 9.986, 10.377], [8.458, 0.832, 12.648], [8.579, 4.098, 10.196], [8.03, 8.326, 7.616], [4.766, 5.256, 12.827], [1.516, 6.285, 6.198], [6.011, 8.319, 12.462], [10.338, 9.846, 10.586], [4.183, 9.732, 8.115], [8.442, 2.34, 12.099], [0.881, 2.665, 5.982], [4.234, 6.1, 6.059], [9.366, 8.739, 9.938], [2.691, 7.778, 12.792], [3.561, 8.624, 10.415], [2.071, 5.531, 9.798], [3.01, 3.944, 6.589], [10.464, 6.344, 6.738], [6.355, 4.455, 5.375], [4.367, 0.51, 7.152], [3.645, 2.836, 12.653], [0.352, 0.345, 9.41], [6.331, 6.458, 9.143], [2.219, 2.569, 6.901], [7.271, 3.165, 5.789], [0.419, 1.927, 9.106], [5.589, 7.838, 8.889], [9.401, 7.14, 5.732], [5.075, 1.674, 8.055], [7.21, 7.123, 19.3], [9.084, 9.973, 22.427], [0.477, 1.888, 19.151], [7.092, 4.983, 17.912], [5.583, 8.509, 21.034], [7.325, 7.847, 13.904], [2.084, 0.732, 20.847], [2.084, 3.258, 21.035], [7.334, 0.766, 22.803], [2.203, 6.011, 18.661], [0.342, 6.574, 19.211], [5.718, 0.097, 17.252], [7.333, 7.391, 21.323], [3.832, 6.017, 22.795], [9.254, 7.981, 13.5], [0.352, 2.876, 17.438], [2.084, 9.974, 22.428], [3.835, 8.825, 22.855], [9.082, 0.727, 20.844], [5.474, 9.193, 18.719], [3.625, 9.962, 18.591], [7.306, 9.762, 19.116], [4.03, 4.758, 18.632], [0.776, 6.889, 14.35], [3.825, 0.795, 16.649], [3.834, 0.767, 22.798], [2.084, 8.508, 21.036], [2.625, 1.174, 14.905], [5.584, 5.984, 20.842], [8.97, 6.02, 18.629], [3.834, 2.142, 21.328], [9.084, 3.252, 21.039], [5.584, 4.726, 22.424], [7.331, 3.577, 22.853], [3.832, 7.393, 21.325], [7.457, 4.53, 15.983], [7.333, 8.825, 22.85], [9.476, 5.755, 13.67], [9.11, 4.068, 14.601], [0.335, 3.574, 22.853], [3.25, 9.475, 15.779], [5.585, 9.976, 22.427], [9.085, 8.504, 21.035], [0.331, 6.015, 22.803], [8.989, 9.344, 18.221], [3.905, 7.276, 19.308], [9.087, 5.976, 20.842], [1.734, 0.144, 18.882], [2.078, 5.981, 20.844], [3.834, 3.576, 22.853], [7.677, 2.535, 15.938], [6.953, 0.61, 15.748], [0.333, 7.387, 21.329], [8.006, 6.316, 15.113], [5.549, 6.036, 18.683], [0.278, 9.418, 19.04], [0.334, 8.824, 22.855], [7.333, 6.018, 22.795], [3.582, 2.085, 18.218], [2.083, 4.725, 22.426], [7.332, 2.14, 21.329], [8.841, 0.022, 16.655], [5.652, 4.823, 15.358], [0.334, 2.139, 21.327], [5.584, 3.259, 21.033], [9.564, 4.371, 17.573], [2.243, 7.103, 17.122], [10.324, 1.983, 15.764], [5.586, 0.733, 20.846], [9.084, 4.724, 22.427], [0.332, 0.764, 22.799], [8.759, 0.952, 14.241], [9.91, 0.41, 15.455], [6.864, 9.263, 15.072], [5.185, 1.408, 15.108], [0.037, 8.417, 14.324], [3.624, 6.589, 14.857], [4.707, 5.498, 14.472], [9.022, 7.555, 17.453], [1.66, 0.634, 16.998], [3.266, 3.534, 18.132], [3.677, 7.837, 16.35], [3.928, 1.353, 13.664], [1.827, 10.357, 15.439], [2.293, 5.095, 13.26], [9.053, 2.523, 15.024], [0.428, 9.747, 14.966], [1.877, 4.144, 17.691], [1.147, 9.276, 11.327]]}, "structure_after_r2SCAN": {"cell_angstrom": [10.5, 10.5, 28.0], "elements": "O Si O O O O O O O O O O O Si Si Si O O Si Si O O O O Si Si O Si Si O Si O Si O O O O Si O Si Si O O O Si O O O O O Si O O O O O O O Si O Si O Si O O Si Si Si Si O O O O Hf O O O Hf O O O Hf O O Hf O O Hf Hf O O Hf O O O O Hf O O O O Hf Hf O Hf O Hf Hf O Hf O O O Hf O O Hf O O Hf O O O Hf Hf O Hf O O O O Hf Hf O O Hf O O O O O Hf O O Be O O Be O Be O O Be Ga Ga Be O Be O O O", "tags": "10011000111011110011001000001110011011000111110101101001111000011100110012112122211122112221111112212122222121121222112122112111221221122111222111111111111111111", "positions_angstrom": [[5.096, 7.522, 17.462], [8.002, 7.991, 6.031], [7.133, 3.147, 7.402], [7.904, 6.613, 9.49], [0.569, 4.903, 9.594], [8.863, 3.274, 5.494], [6.727, 7.056, 5.644], [1.797, 2.548, 8.481], [4.287, 10.506, 12.651], [6.911, 0.23, 12.555], [2.97, 4.567, 10.766], [3.029, 1.208, 6.567], [1.709, 6.864, 10.58], [5.617, 9.883, 12.038], [10.094, 4.187, 10.661], [2.21, 6.626, 13.846], [7.755, 9.486, 5.369], [6.931, 1.698, 5.145], [6.096, 5.224, 11.897], [2.268, 8.181, 11.283], [6.109, 5.636, 7.777], [7.339, 0.576, 7.505], [0.144, 2.65, 10.555], [2.779, 5.827, 8.383], [5.842, 5.8, 6.19], [6.678, 1.872, 8.272], [9.803, 2.257, 7.95], [6.895, 0.259, 5.947], [4.728, 9.084, 9.473], [10.121, 4.924, 12.086], [3.286, 4.312, 12.331], [10.271, 7.116, 8.162], [10.006, 3.238, 6.631], [9.47, 0.014, 11.824], [6.3, 3.646, 11.647], [5.298, 10.439, 5.949], [5.666, 5.79, 10.458], [7.577, 2.993, 10.921], [10.113, 4.796, 7.077], [2.876, 5.554, 6.783], [8.895, 7.682, 8.821], [7.103, 1.942, 9.806], [7.337, 5.908, 12.658], [5.642, 10.03, 10.401], [8.392, 0.816, 12.684], [8.527, 4.095, 10.216], [8.03, 8.326, 7.616], [4.674, 5.244, 12.807], [1.516, 6.285, 6.198], [5.909, 8.338, 12.453], [10.293, 9.859, 10.61], [4.183, 9.732, 8.115], [8.404, 2.323, 12.122], [0.881, 2.665, 5.982], [4.234, 6.1, 6.059], [9.341, 8.748, 9.938], [2.63, 7.784, 12.808], [3.512, 8.653, 10.422], [2.049, 5.516, 9.795], [3.01, 3.944, 6.589], [10.464, 6.344, 6.738], [6.355, 4.455, 5.375], [4.367, 0.51, 7.152], [3.515, 2.833, 12.778], [0.322, 0.368, 9.45], [6.322, 6.457, 9.15], [2.219, 2.569, 6.901], [7.271, 3.165, 5.789], [0.409, 1.945, 9.118], [5.578, 7.845, 8.942], [9.401, 7.14, 5.732], [5.075, 1.674, 8.055], [6.991, 6.854, 19.446], [8.854, 9.617, 22.564], [0.236, 1.623, 19.288], [6.867, 4.891, 17.882], [5.354, 8.153, 21.17], [7.192, 7.835, 13.911], [1.854, 0.376, 20.984], [1.855, 2.902, 21.172], [7.105, 0.41, 22.94], [1.995, 5.777, 18.768], [0.13, 6.346, 19.343], [5.566, -0.023, 17.383], [7.103, 7.035, 21.46], [3.603, 5.661, 22.932], [9.118, 7.96, 13.542], [0.124, 2.662, 17.592], [1.855, 9.618, 22.565], [3.606, 8.469, 22.992], [8.852, 0.371, 20.981], [5.31, 9.076, 18.857], [3.425, 9.751, 18.668], [7.174, 9.532, 19.209], [3.854, 4.524, 18.685], [0.676, 6.896, 14.35], [3.652, 0.652, 16.765], [3.605, 0.411, 22.935], [1.855, 8.151, 21.173], [2.49, 1.065, 15.003], [5.355, 5.627, 20.979], [8.753, 5.814, 18.751], [3.604, 1.786, 21.465], [8.854, 2.896, 21.176], [5.354, 4.37, 22.561], [7.101, 3.221, 22.99], [3.603, 7.037, 21.462], [7.266, 4.479, 15.968], [7.103, 8.469, 22.987], [9.336, 5.721, 13.698], [8.985, 4.037, 14.645], [0.106, 3.218, 22.99], [3.043, 9.342, 15.918], [5.355, 9.62, 22.564], [8.856, 8.148, 21.172], [0.102, 5.659, 22.94], [8.836, 9.174, 18.26], [3.644, 6.979, 19.44], [8.858, 5.62, 20.979], [1.541, -0.054, 18.968], [1.849, 5.625, 20.982], [3.605, 3.22, 22.99], [7.515, 2.476, 15.945], [6.796, 0.544, 15.869], [0.104, 7.031, 21.466], [7.817, 6.28, 15.11], [5.326, 5.841, 18.789], [0.117, 9.184, 19.078], [0.105, 8.468, 22.992], [7.104, 5.662, 22.932], [3.384, 1.853, 18.418], [1.854, 4.369, 22.563], [7.103, 1.783, 21.466], [8.685, -0.07, 16.737], [5.471, 4.716, 15.32], [0.105, 1.783, 21.464], [5.354, 2.903, 21.17], [9.344, 4.159, 17.732], [2.072, 6.819, 17.19], [10.16, 1.916, 15.841], [5.357, 0.377, 20.983], [8.854, 4.368, 22.564], [0.102, 0.408, 22.936], [8.651, 0.911, 14.283], [9.74, 0.356, 15.497], [6.713, 9.25, 15.083], [5.015, 1.322, 15.255], [-0.093, 8.381, 14.341], [3.507, 6.571, 14.887], [4.56, 5.466, 14.461], [8.807, 7.359, 17.575], [1.463, 0.527, 17.098], [3.054, 3.298, 18.299], [3.467, 7.698, 16.492], [3.796, 1.326, 13.774], [1.647, 10.289, 15.536], [2.204, 5.115, 13.25], [8.916, 2.489, 15.085], [0.268, 9.7, 15.017], [1.657, 3.89, 17.883], [1.094, 9.26, 11.336]]}, "run_times": ["melt and quench of 2 cells with the learned potential PET-MAD, 64 runs (161 atoms): 1,880 to 5,848 s each on 4 vCPUs (AMD EPYC, Intel Xeon).", "r²SCAN relaxation, 127 runs (161 atoms): 128 to 845 s each on 16 vCPUs (AMD EPYC, Intel Xeon).", "HSE06 single point, 4 runs (161 atoms): 317 to 617 s each on 16 vCPUs (AMD EPYC)."]}